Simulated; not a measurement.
{"formula": "K2Cu2(SO4)3", "space_group": "P2_12_12_1", "property": "effective masses", "method": {"name": "r²SCAN without spin–orbit coupling or phonons, as the bare bands' conductivity masses, averaged over each edge's carriers at 300 K", "program": "The DFT code and BoltzTraP2 26.3.1"}, "notes": ["A carrier's mass is the harmonic mean over directions.", "The distance to the next band is the least at one k-point, among the states within 0.1 eV of the edge.", "A density-of-states mass is that of one band with both spins which would hold as many carriers.", "The moments are held in their order, which a real crystal may have lost at 300 K. Another order, even of nearly the same energy, can halve or double a heavy mass.", "Values are capped at 50 mₑ. A heavier mass is only rough, and the interpolation's noise can make it far too light.", "Coordinates of k are in the reciprocal axes of the conventional cell.", "The remaining notes are on the crystal's structure and ground state.", "r²SCAN can choose the wrong magnetic order, or give one to a crystal that really has none."], "caution": "Some of these results are doubtful; see the notes after them.", "structure": {"cell": {"a": 4.802, "b": 11.906, "c": 18.827}, "sites": [["K", "4a", 0.1801, 0.1289, 0.4088], ["K", "4a", 0.1942, 0.1689, 0.8162], ["Cu", "4a", 0.2431, 0.1138, 0.0529], ["Cu", "4a", 0.2438, 0.485, 0.3425], ["S", "4a", 0.2089, 0.3792, 0.0471], ["S", "4a", 0.2339, 0.1401, 0.5995], ["S", "4a", 0.2454, 0.1176, 0.2184], ["O", "4a", 0.0342, 0.3599, 0.3788], ["O", "4a", 0.0474, 0.3915, 0.802], ["O", "4a", 0.0642, 0.1144, 0.6643], ["O", "4a", 0.0815, 0.0861, 0.1504], ["O", "4a", 0.1052, 0.8759, 0.4564], ["O", "4a", 0.1657, 0.0377, 0.2729], ["O", "4a", 0.1687, 0.2495, 0.5703], ["O", "4a", 0.1913, 0.7299, 0.5776], ["O", "4a", 0.1829, 0.051, 0.5455], ["O", "4a", 0.1903, 0.6067, 0.4737], ["O", "4a", 0.1886, 0.2334, 0.2365], ["O", "4a", 0.2023, 0.5318, 0.5951]], "relaxed_in": "r²SCAN", "starting_structure": "a measured one from the Crystallography Open Database"}, "values": {"electron_mass_mₑ": 37, "electron_masses_by_direction_mₑ": {"along a": 12, "along b": "over 50", "along c": "over 50"}, "electron_density_of_states_mass_mₑ": 15, "effective_density_of_conduction_states_at_300_K_per_cm3": 1.5e+21, "conduction_bottom_at": "zone-boundary point k = (0.5, 0, 0)", "distance_to_the_next_conduction_band_of_its_spin_eV": 0.0, "distance_to_the_conduction_bottom_of_the_other_spin_eV": 0.1, "hole_mass_mₑ": 4.0, "hole_masses_by_direction_mₑ": {"along a": 1.4, "along b": "over 50", "along c": "over 50"}, "hole_density_of_states_mass_mₑ": 6.6, "effective_density_of_valence_states_at_300_K_per_cm3": 4.3e+20, "valence_top_at": "zone-boundary point k = (0.5, 0.5, 0)", "distance_to_the_next_valence_band_of_its_spin_eV": 0.0, "distance_to_the_valence_top_of_the_other_spin_eV": 0.48}, "ground_state": {"method": "r²SCAN", "program": "dft", "energy_above_hull_meV_per_atom": 0, "magnetic_order": "ferrimagnetic"}, "notes_on_the_results": {"notes": ["Electrons, whose edge lies at the zone-boundary point k = (0.5, 0, 0): 12.4 mₑ along a, 2100 along b and 2400 along c, with a harmonic mean of 36.8. Their density-of-states mass, that of one band with both spins which would hold as many carriers as all their valleys do, is 15.3 mₑ. Four bands of one spin meet at the edge, to within 5 meV. The other spin's edge lies about 0.10 eV higher.", "Holes, whose edge lies at the zone-boundary point k = (0.5, 0.5, 0): 1.35 mₑ along a, 360 along b and 30000 along c, with a harmonic mean of 4.05. Their density-of-states mass, that of one band with both spins which would hold as many carriers as all their valleys do, is 6.62 mₑ. Four bands of one spin meet at the edge, to within 5 meV. The other spin's edge lies about 0.48 eV lower.", "The gap of these bands, 1.00 eV, is well under HSE06's, 3.59, but HSE06 can overstate the gaps of such compounds, so either may be the nearer.", "The remaining notes are on the crystal's structure and ground state.", "Its opposed Cu moments are equal, as in an antiferromagnet, and it counts as ferrimagnetic only because no symmetry relates their sites.", "Without a U, the gap in r²SCAN of a compound with moments on an open d shell can be several times too narrow."], "on_the_method": {"known_error": "We have no test on magnets or on bands as narrow as its electrons' and holes', whose masses depend strongly on the functional, and whose real carriers often hop as small polarons."}}, "run_times": {"this_property": ["r²SCAN single point with band energies, 7 runs (76 atoms, 42 k-points, spin-polarised): from 2.9 min (bands at 2 k-points) to 29 min (bands at 160 k-points) on 16 vCPUs (Intel Xeon), summing to 1.7 h.", "BoltzTraP2, band interpolation and Boltzmann transport (76 atoms, 16 bands, 48 irreducible k-points): 3 s on 4 vCPUs (Intel Xeon).", "Together these used 28 vCPU-hours."]}}